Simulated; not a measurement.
{"formula": "WPd8", "space_group": "I4/mmm", "property": "electric field gradients and quadrupole couplings", "method": {"name": "r²SCAN", "program": "our DFT code", "known_error": "In our tests on 74 crystals, 83 quadrupole couplings of various elements lay typically 10% from the measured ones, and within 25% four times in five, though small ones can be far off."}, "notes": ["The gradients are for atoms at rest. Vzz is the tensor's principal value of largest size. A coupling is the size of eQVzz/h, for the isotope's tabulated quadrupole moment Q (Stone, IAEA, INDC(NDS)-0833, 2021). A site's number counts its element's sites in the structure's order.", "Spin–orbit coupling is left out, which can move the gradients at and beside W. In our tests it moved some heavy elements' by next to nothing, and Bi's in Bi₂Se₃ by over half.", "We haven't compared a gradient at W with measurement, so the known error doesn't cover it."], "caution": "Some of these results are doubtful; see the notes after them.", "structure": {"cell": {"a": 8.258, "c": 3.922}, "sites": [["W", "2a", 0, 0, 0], ["Pd", "8h", 0.3383, 0.3383, 0], ["Pd", "8i", 0.3274, 0, 0]], "relaxed_in": "r²SCAN", "starting_structure": "a calculated one, made by putting other elements into a structure from the Materials Project or the Crystallography Open Database and relaxing it with the learned potential PET-OMat"}, "values": {"sites": {"W": {"Vzz_1e21_V_per_m2": -3.02, "asymmetry": 0.0}, "Pd1": {"Vzz_1e21_V_per_m2": -6.51, "asymmetry": 0.02, "Vzz_axis": "at right angles to c", "isotope": "105Pd", "quadrupole_coupling_size_MHz": 104, "highest_NQR_line_MHz": 31.2}, "Pd2": {"Vzz_1e21_V_per_m2": 7.56, "asymmetry": 0.16, "Vzz_axis": "at right angles to c (along its bonds to Pd and W)", "isotope": "105Pd", "quadrupole_coupling_size_MHz": 121, "highest_NQR_line_MHz": 36.0}}}, "ground_state": {"method": "r²SCAN", "program": "our DFT code", "energy_above_hull_meV_per_atom": 0, "magnetic_order": "none"}, "notes_on_the_results": {"notes": ["By Löwdin's projections, Pd1's d orbitals hold 9.25 electrons, and dxy + dx²−y² − (dxz + dyz)/2 − dz² is −0.09, with z along the axis of Vzz; Pd2's d orbitals hold 9.29 electrons, and dxy + dx²−y² − (dxz + dyz)/2 − dz² is +0.13, with z along the axis of Vzz. These counts move charge from anions to cations, so they compare only between sites with like neighbours, and to about 0.03 electron. A positive imbalance makes Vzz more positive, but uneven p orbitals, which aren't counted, often outweigh it.", "The gradient at Pd1 and Pd2 is what is left of large parts that cancel. In our repeats of gradients over 0.3 × 10²¹ V/m² that passed our other checks, our DFT code's and VASP's sizes differed by over a quarter at 3 of 36 sites of Pd and 12 of 55 of Pt.", "At W, a coarser mesh of k-points may change the gradient by up to a quarter, or by 0.04 × 10²¹ V/m² where it is small."]}, "run_times": {"this_property": ["Our DFT code, r²SCAN single point with electric field gradients (9 atoms, 3,000 k-points): 17 s on 16 vCPUs (AMD EPYC).", "Our DFT code, r²SCAN single point with electric field gradients (9 atoms, 1,536 k-points): 40 s on 4 vCPUs (AMD EPYC).", "Our DFT code, r²SCAN single point (9 atoms, 648 k-points): 27 s on 4 vCPUs (AMD EPYC).", "Together these used 9.0 vCPU-minutes."]}}